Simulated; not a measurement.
{"formula": "RbMn2PuCl8", "space_group": "R32", "property": "relaxed structure and formation energy", "method": {"name": "r²SCAN+U+rVV10 (U = 1.7 eV on Mn)", "program": "dft", "known_error": "On oxides and halides with a U in our tests, it missed measured formation enthalpies by 0.03 eV per atom and volumes by 2% on average."}, "notes": ["A learned potential took the relaxation's first steps, and DFT finished it. No distortion of lower symmetry was looked for, except any that an order of spins or orbitals brings, so the crystal may be unstable against one.", "The values with spin–orbit coupling rest on a further run, with no atom moved and the spins started along c. All the others leave it out. With Pa to Cm we haven't tested the coupling's effect on the formation energy against measurement, and it can differ much between functionals and between programs.", "The hull is built from a list of measured and predicted phases of these elements, in the same method. Most of those were relaxed by a learned potential and then loosely by DFT, which in a few left the potential's cell as it was.", "The energies of the metals with a U, and of O₂, F₂ and Cl₂, each have a shift that is fitted to measured formation enthalpies.", "The density takes Pu's mass number as 244.", "A label such as Cl1 counts that element's sites, in the structure's order.", "Our list of phases has no other structure of this formula, so none was compared.", "A partly filled 5f shell has several states in r²SCAN, and a calculation can end in one that is up to 0.1 eV per atom above the lowest, with another gap and another ranking of the magnetic orders.", "The moments on plutonium are the spins alone, without the orbital moment, which opposes the spin and is usually as large or larger. The real moments on plutonium, and their order, may be quite different, or they may vanish. With five 5f electrons plutonium's real moment is about 1 μB at most, and with six it is zero, so a larger spin here doesn't mean a larger real moment.", "Plutonium has no stable isotope, so this crystal is radioactive.", "Its two gaps alone don't show whether spin–orbit coupling has inverted the bands.", "With spin–orbit coupling a gap in r²SCAN+U+rVV10 is usually too narrow, unless the bands are inverted, so it needn't be nearer the real one than the gap without.", "r²SCAN+U+rVV10 can choose the wrong magnetic order, or give one to a crystal that really has none."], "values": {"formation_energy_eV_per_atom": -1.895, "energy_above_hull_meV_per_atom": 130, "band_gap_eV": 0.77, "gap_is_direct": false, "least_direct_gap_eV": 0.78, "density_g_per_cm3": 3.56, "volume_Å3_per_atom": 28.11, "magnetic_order": "ferromagnetic", "kind_of_order_is_decided_in_this_method": true, "net_moment_μB_per_formula_unit": 15.0, "formation_energy_with_spin_orbit_eV_per_atom": -1.879, "band_gap_with_spin_orbit_eV": 0.35, "dimensions_of_bonding": 3, "is_polar": false, "nearest_neighbours_Å": {"Mn–Cl": 2.28, "Pu–Cl": 2.74, "Rb–Cl": 3.65}, "neighbours": {"Rb": "12 Cl (6 at 3.65 and 6 at 3.70 Å) [RbCl₁₂ anticuboctahedron]", "Mn": "4 Cl (1 at 2.28 and 3 at 2.39 Å) [MnCl₄ tetrahedron]", "Pu": "6 Cl at 2.74 Å [PuCl₆ trigonal prism]", "Cl1": "1 Mn at 2.28 Å and 3 Rb at 3.65 Å", "Cl2": "1 Mn at 2.39 Å, 1 Pu at 2.74 Å and 1 Rb at 3.70 Å"}, "lowest_mixture_of_other_formulas": [{"formula": "RbMnCl3", "space_group": "P6_3/mmc", "share_of_atoms": 0.417, "formation_energy_eV_per_atom": -1.933, "structure_is_from": "the Materials Project"}, {"formula": "PuCl3", "space_group": "P6_3/m", "share_of_atoms": 0.333, "formation_energy_eV_per_atom": -2.43, "structure_is_from": "the Materials Project"}, {"formula": "MnCl2", "space_group": "R-3m", "share_of_atoms": 0.25, "formation_energy_eV_per_atom": -1.635, "structure_is_from": "the Materials Project"}], "energy_above_that_mixture_meV_per_atom": 130}, "structure": {"cell": {"a": 6.328, "c": 29.181}, "sites": [["Rb", "3a", 0, 0, 0], ["Mn", "6c", 0, 0, 0.2567], ["Pu", "3b", 0, 0, 0.5], ["Cl", "6c", 0, 0, 0.3349], ["Cl", "18f", -0.0107, 0.3469, 0.2268]], "relaxed_in": "r²SCAN+U+rVV10 (U = 1.7 eV on Mn)", "before_relaxation": {"source": "a calculated one from the Alexandria database", "space_group": "R32", "cell": {"a": 6.521, "c": 30.882}, "sites": [["Rb", "3a", 0, 0, 0], ["Mn", "6c", 0, 0, 0.2497], ["Pu", "3b", 0, 0, 0.5], ["Cl", "6c", 0, 0, 0.323], ["Cl", "18f", 0.0019, 0.3429, 0.2233]]}}, "notes_on_the_results": {"notes": ["Through its 4 Cl, Mn shares corners with 3 Pu. Through its 6 Cl, Pu shares corners with 6 Mn. That count leaves out Rb.", "The formation energy is relative to bcc Rb, Mn's fitted energy, distorted δ-Pu (not its usual form, antiferromagnetic in r²SCAN+rVV10, unlike the real metal) and Cl₂'s fitted energy.", "Occupations of the d shells' natural orbitals, out of 1 for each spin, with U = 1.7 eV on Mn: Mn, majority 1.00 × 2, 0.99 × 3 and minority 0.08, 0.07 × 2, 0.03 × 2.", "The band gap is indirect, from a point near k = (0.33, 0.33, 0) to the zone-boundary point k = (0, 0.5, 1). Both edges of the gap belong to the majority spin. The least direct gap within one spin lies at the zone-boundary point k = (0, 0.5, 1). r²SCAN puts the filled 5f levels of plutonium too high and the empty ones too low, so the real gap may be much wider than r²SCAN's, as it was by 1.5 to 2 eV in our tests of three dioxides. Here k is in the reciprocal axes of the conventional cell."]}, "run_times": {"relaxation_and_ground_state": ["The learned potential PET-OMat, first guess at the structure, which DFT may not use (12 atoms): 13 s on 4 vCPUs (AMD EPYC).", "r²SCAN+U+rVV10 single point, 6 runs (spin-polarised): from 19 s (12 atoms, 32 k-points, light settings) to 60 s (12 atoms, 36 k-points) on 4 vCPUs (AMD EPYC), summing to 3.2 min.", "r²SCAN+U+rVV10 single point, 11 runs (spin-polarised): from 18 s (24 atoms, 16 k-points, light settings) to 16 min (24 atoms, 128 k-points) on 16 vCPUs (AMD EPYC), summing to 38 min.", "r²SCAN+U+rVV10 single point (48 atoms, 64 k-points, spin-polarised): 2.3 h on 32 vCPUs (Intel Xeon).", "r²SCAN+U+rVV10 relaxation, 3 runs (12 atoms, spin-polarised): from 87 s (108 k-points, 7 steps) to 2.9 min (256 k-points, 7 steps) on 16 vCPUs (AMD EPYC), summing to 6.2 min.", "r²SCAN+U+rVV10 relaxation, 3 runs (spin-polarised): from 18 min (24 atoms, 128 k-points, 8 steps) to 73 min (48 atoms, 16 k-points, 6 steps) on 32 vCPUs (AMD EPYC), summing to 1.9 h.", "r²SCAN+U+rVV10 relaxation, with its SCF unconverged, 3 runs (spin-polarised): from 4.9 min (24 atoms, 128 k-points) to 13 min (48 atoms, 16 k-points) on 16 vCPUs (AMD EPYC), summing to 23 min.", "r²SCAN+U+rVV10 single point, with its SCF unconverged (48 atoms, 64 k-points, spin-polarised): 21 min on 32 vCPUs (AMD EPYC).", "r²SCAN+U+rVV10 single point with band energies, 3 runs (12 atoms, spin-polarised): from 21 s (32 k-points, bands at 13 k-points) to 43 s (256 k-points, bands at 49 k-points) on 16 vCPUs (AMD EPYC), summing to 1.7 min.", "r²SCAN+U+rVV10+SOC single point with band energies, 2 runs (12 atoms, 32 k-points): 60 s (bands at 13 k-points) and 3.4 min (with a search for the band edges over many further k-points) on 16 vCPUs (AMD EPYC).", "Together these used 166 vCPU-hours."]}}